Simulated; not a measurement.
{"formula": "K2AlCl4F", "space_group": "P4/mmm", "property": "band gap", "method": {"name": "HSE06, without phonons or spin–orbit coupling, but for the values that name the coupling", "program": "dft"}, "values": {"band_gap_eV": 6.28, "gap_type": "indirect", "valence_top_at": "Z", "conduction_bottom_at": "Γ", "least_direct_gap_eV": 6.46, "least_direct_gap_at": "Γ", "band_gap_with_spin_orbit_eV": 6.28}, "structure": {"cell": {"a": 7.145, "c": 3.767}, "sites": [["K", "2e", 0, 0.5, 0.5], ["Al", "1a", 0, 0, 0], ["Cl", "4j", 0.229, 0.229, 0], ["F", "1b", 0, 0, 0.5]], "relaxed_in": "r²SCAN+rVV10", "starting_structure": "a calculated one, made by putting other elements into a structure from the Materials Project or the Crystallography Open Database and relaxing it with the learned potential PET-OMat"}, "ground_state": {"method": "r²SCAN+rVV10", "program": "dft", "energy_above_hull_meV_per_atom": 14, "band_gap_eV": 5.48, "magnetic_order": "none"}, "notes_on_the_results": {"notes": ["Spin–orbit coupling doesn't change the gap in r²SCAN on this structure, and so is taken not to change HSE06's."], "on_the_method": {"known_error": "In our tests on 19 halides to which it gave over 6 eV, HSE06 was 2 eV narrower than the measured gap on average."}}, "run_times": {"this_property": ["HSE06 single point with band energies (8 atoms, 45 k-points, bands at 4 k-points): 10 s on 16 vCPUs (Intel Xeon).", "r²SCAN single point, 2 runs (8 atoms): 3 s (48 k-points) and 7 s (192 k-points) on 4 vCPUs (Intel Xeon).", "r²SCAN single point with band energies, 3 runs (8 atoms, 48 k-points): from 5 s (bands at 6 k-points) to 9 s (bands at 53 k-points) on 4 vCPUs (Intel Xeon), summing to 21 s.", "r²SCAN+SOC single point with band energies (8 atoms, 48 k-points, with a search for the band edges over many further k-points): 5 s on 16 vCPUs (Intel Xeon).", "Together these used 6.1 vCPU-minutes.", "Of these, the runs added for a study of the band edges with spin–orbit coupling (methods run: r²SCAN, r²SCAN+SOC) used 3.4 vCPU-minutes.", "A calculation may also rest on runs that weren't added for it."]}}